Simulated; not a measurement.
{"property": "binding energies and charge levels of a defect pair", "host": "rutile SnO₂", "formula": "SnO2", "space_group": "P4_2/mnm", "defect": "Ta on a site of Sn next to Zn on a site of Sn", "symbol": "Ta_Sn–Zn_Sn", "method": "The defects' values and the gaps are calculated by DFT, and not measured. The main ones are the hybrid HSE06's, with PBE0's and r²SCAN's beside them where those were obtained. The program is the DFT code, a plane-wave PAW code, at 420 eV, with one mean-value k-point in each supercell. In every functional the cell is held at r²SCAN's lattice, and the host's sites and the distances between them are r²SCAN's. At each charge r²SCAN relaxed many starts in the small cell (sites, bonds made or broken, spins and random moves), and the best of those in the main cell. HSE06 then relaxed the best few at the charges that might be stable, with further starts where a carrier might settle on one atom. PBE0, whose gap is wider, relaxed HSE06's lowest states again. Charged cells have Kumagai and Oba's correction (Phys. Rev. B 89, 195205), by our own code, with the static permittivity. Band edges are the perfect crystal's in the same functional, a hybrid's from a coarse mesh plus r²SCAN's change to a fine one, and they aren't shifted to the measured gap. As a check of the size, r²SCAN's lowest structures were relaxed again in the large cell. There is no spin–orbit coupling, dispersion term or vibrational energy. Each run's spin is collinear and fixed. Open shells with no net spin were tried only on dangling bonds in a covalent crystal, or where some moments had turned over by themselves. Holes on separate anions were mostly tried only with parallel spins, so their net spin is undecided.", "known_error": "Against 60 measured levels of pairs, most of them in Si and none a deep one in an oxide, this method's HSE06 missed by 0.09 eV on average and by at most 0.42, so close levels or spins may be in the wrong order, and 14 of the 60 came out metastable or at or beyond a band's edge. Against 18 measured binding energies HSE06 missed by 0.21 eV on average and by at most 0.74, nearly always binding too strongly. Other functionals' values weren't checked against measurements. Levels in wide-gap oxides and nitrides are probably less sure, since they move with the share of exact exchange. The large cell moved about 95% of r²SCAN's levels and bindings by 0.09 eV or less, though it tends to move a layered host's further. Searching 61 defects again, with three times the random moves, found a lower state in HSE06 for 5 of them, by 0.2 to 0.5 eV, and at 7 of 183 stable charges.", "definitions": "The two parts are nearest neighbours of their kinds of site, and an interstitial lies beside its partner or on an atom beside it. A binding energy is the separate parts' energy less the pair's, so it's positive where they attract. At a fixed charge the parts share it in the cheapest way that their counted states allow, which may leave a hole (h⁺) or an electron (e⁻) to the crystal. At a given Fermi level each has its own stable charge, and electrons come and go at that level. A neutral defect is the lowest of its neutral state and its charged ones with their carriers given to the crystal, at the band's edge or self-trapped. Each charge has the lowest sites, shape and spin that were found for it, so a level may join states on unlike sites. Levels are thermodynamic. Stable charges, structures and unlabelled values are HSE06's. A level at or just beyond an edge is of a localised state, and may lie inside the real gap, above all where HSE06's is too narrow. Another functional's values are for the same charges, from its own valence band, and may lie outside its own gap. They're left out where no such state was obtained in it, or its lowest isn't counted. A state isn't counted if a carrier has over 30% of its weight spread on the far half of the atoms, so shallow, hydrogen-like levels are missing, and such a donor or acceptor shows as charged across the gap. Nor is one in which the host breaks down at an extreme charge, by joining its anions with more holes than the parts bring or by further atoms leaving their sites, though most that have a milder charge's shape do count, as do most pairs with v_O at +2. Such states weren't searched in full. A state's energy is its cell's less the perfect cell's, with its electrons exchanged at the valence band's top and no reservoir for its atoms. Its nearest atoms are in Å from its middle. An atom's moment is the spin in its share of the cell, which can be a neighbour's dangling bond's. A small v is a vacancy.", "notes_with_values_in_HSE06_unless_they_name_another_method": ["Some of these results are doubtful; see the notes after them."], "band_gap_eV": {"HSE06": 2.84, "PBE0": 3.55, "r2SCAN": 1.77}, "binding_energies": {"at_fixed_charge": [{"reaction": "Ta_Sn(+1) + Zn_Sn(0) → Ta_Sn–Zn_Sn(+1)", "binding_eV": {"HSE06": 0.5, "PBE0": 0.5, "r2SCAN": 0.25, "r2SCAN_in_the_large_cell": 0.29}}, {"reaction": "Ta_Sn(+1) + Zn_Sn(-1) → Ta_Sn–Zn_Sn(0)", "binding_eV": {"HSE06": 1.05, "PBE0": 1.05, "r2SCAN": 0.86, "r2SCAN_in_the_large_cell": 0.84}}, {"reaction": "Ta_Sn(+1) + Zn_Sn(-2) → Ta_Sn–Zn_Sn(-1)", "binding_eV": {"HSE06": 1.39, "PBE0": 1.39, "r2SCAN": 1.36, "r2SCAN_in_the_large_cell": 1.36}}], "by_fermi_level_in_HSE06": [{"fermi_level": "the valence band's top", "reaction": "Ta_Sn(+1) + Zn_Sn(+2) + 2 e⁻ → Ta_Sn–Zn_Sn(+1)", "doubt": "Undecided, since in HSE06 it would move by -1.6 eV with the rearranged states that aren't counted.", "binding_eV": {"HSE06": -0.01}}, {"fermi_level": "mid-gap", "reaction": "Ta_Sn(+1) + Zn_Sn(-2) → Ta_Sn–Zn_Sn(-1)", "binding_eV": {"HSE06": 1.38}}, {"fermi_level": "the conduction band's bottom", "reaction": "Ta_Sn(+1) + Zn_Sn(-2) → Ta_Sn–Zn_Sn(-1)", "binding_eV": {"HSE06": 1.39}}], "between_neutral_defects_in_HSE06": {"binding_eV": {"HSE06": 2.91}, "with_their_carriers_in_the_crystal": ["Ta_Sn(+1)"]}, "further_apart_in_r2SCAN": {"charge": -1, "about": "Some pairings beyond nearest neighbours, on the nearest pair's kinds of site, each relaxed once at its spin, with no search. A negative energy means that it's bound more strongly.", "pairings": [{"sites_apart_Å": 4.76, "energy_above_the_nearest_pair_eV": {"r2SCAN": 0.77}}, {"sites_apart_Å": 4.76, "energy_above_the_nearest_pair_eV": {"r2SCAN": 0.78}}]}}, "stable_charges_in_HSE06": [1, 0, -1], "charge_transition_levels": [{"transition": "(+1/0)", "above_valence_band_eV": {"HSE06": 0.43, "PBE0": 0.82, "r2SCAN": -0.42, "r2SCAN_in_the_large_cell": -0.38}, "below_conduction_band_in_HSE06_eV": 2.41}, {"transition": "(0/-1)", "above_valence_band_eV": {"HSE06": 0.9, "PBE0": 1.29, "r2SCAN": 0.16, "r2SCAN_in_the_large_cell": 0.16}, "below_conduction_band_in_HSE06_eV": 1.95}], "parts_alone": {"Ta_Sn": {"stable_charges_in_HSE06": [1], "charge_transition_levels": []}, "Zn_Sn": {"stable_charges_in_HSE06": [2, 1, 0, -1, -2], "charge_transition_levels": [{"transition": "(+2/+1)", "above_valence_band_eV": {"HSE06": 0.02, "PBE0": 0.4}, "below_conduction_band_in_HSE06_eV": 2.83}, {"transition": "(+1/0)", "above_valence_band_eV": {"HSE06": 0.49, "PBE0": 0.88, "r2SCAN": -0.19, "r2SCAN_in_the_large_cell": -0.17}, "below_conduction_band_in_HSE06_eV": 2.35}, {"transition": "(0/-1)", "above_valence_band_eV": {"HSE06": 0.98, "PBE0": 1.38, "r2SCAN": 0.19, "r2SCAN_in_the_large_cell": 0.17}, "below_conduction_band_in_HSE06_eV": 1.86}, {"transition": "(-1/-2)", "above_valence_band_eV": {"HSE06": 1.23, "PBE0": 1.62, "r2SCAN": 0.67, "r2SCAN_in_the_large_cell": 0.68}, "below_conduction_band_in_HSE06_eV": 1.61}]}}, "states": [{"method": "HSE06", "charge": 2, "stable_for_fermi_levels_eV": null, "net_spin_μB": 3, "structure": "One Ta lies on a 6-fold site of Sn, with 6 O at 1.90 to 2.06 Å. One Zn lies on a 6-fold site of Sn, with 6 O at 1.93 to 2.22 Å. Those two atoms are 2.98 Å apart. Its largest moments, in μB, are 0.94 on O, 0.91 on O and 0.91 on O.", "energy_eV": {"HSE06": -1196.568}, "of_which_Kumagai_Oba_correction_eV": 0.431}, {"method": "HSE06", "charge": 1, "stable_for_fermi_levels_eV": [0.0, 0.43], "net_spin_μB": 2, "structure": "One Ta lies on a 6-fold site of Sn, with 6 O at 1.86 to 2.09 Å. One Zn lies 0.37 Å from a 6-fold site of Sn, with 6 O at 1.94 to 2.45 Å. Those two atoms are 3.12 Å apart. Its largest moments, in μB, are 0.93 on O and 0.93 on O.", "energy_eV": {"HSE06": -1196.577}, "of_which_Kumagai_Oba_correction_eV": 0.053, "nearest_atoms": ["Ta -0.04 0.19 -1.55", "Zn 0.04 -0.19 1.55", "O -0.98 1.13 -0.25", "O 0.93 -0.76 -0.19", "O -1.55 -1.30 1.55", "O 0.95 -0.75 3.21", "O -1.45 -1.26 -1.65", "O 1.42 1.62 -1.64", "O -0.93 1.08 -3.19", "O 0.88 -0.72 -3.19", "O 1.36 1.60 1.54", "O -0.97 1.11 3.18"], "next_state_found": {"method": "HSE06", "higher_by_eV": {"HSE06": 0.06}, "net_spin_μB": 2, "structure": "One Ta lies on a 6-fold site of Sn, with 6 O at 1.89 to 2.07 Å. One Zn lies on a 6-fold site of Sn, with 6 O at 2.03 to 2.21 Å. Those two atoms are 2.99 Å apart. Its largest moments, in μB, are 0.91 on O and 0.91 on O."}}, {"method": "HSE06", "charge": 0, "stable_for_fermi_levels_eV": [0.43, 0.9], "net_spin_μB": 1, "structure": "One Ta lies on a 6-fold site of Sn, with 6 O at 1.86 to 2.09 Å. One Zn lies on a 6-fold site of Sn, with 6 O at 2.01 to 2.41 Å. Those two atoms are 3.11 Å apart. Its largest moments, in μB, are 0.92 on O.", "energy_eV": {"HSE06": -1196.148}, "of_which_Kumagai_Oba_correction_eV": 0, "nearest_atoms": ["Ta -0.09 0.09 -1.55", "Zn 0.09 -0.09 1.55", "O -1.04 1.04 -0.26", "O 0.88 -0.88 -0.22", "O 0.87 -0.87 3.22", "O 1.35 1.51 -1.66", "O -1.50 -1.35 -1.66", "O -1.53 -1.36 1.54", "O 1.35 1.54 1.54", "O -0.98 0.99 -3.19", "O 0.83 -0.83 -3.20", "O -1.02 1.02 3.19"], "next_state_found": {"method": "HSE06", "higher_by_eV": {"HSE06": 0.15}, "net_spin_μB": 1, "structure": "One Ta lies on a 6-fold site of Sn, with 6 O at 1.88 to 2.09 Å. One Zn lies on a 6-fold site of Sn, with 6 O at 1.95 to 2.30 Å. Those two atoms are 3.19 Å apart. Its largest moments, in μB, are 0.92 on O."}}, {"method": "HSE06", "charge": -1, "stable_for_fermi_levels_eV": [0.9, 2.84], "net_spin_μB": 0, "structure": "One Ta lies on a 6-fold site of Sn, with 6 O at 1.87 to 2.10 Å. One Zn lies on a 6-fold site of Sn, with 6 O at 2.05 to 2.32 Å. Those two atoms are 3.19 Å apart.", "energy_eV": {"HSE06": -1195.252}, "of_which_Kumagai_Oba_correction_eV": 0.237, "nearest_atoms": ["Ta 0.00 0.00 -1.59", "Zn 0.00 0.00 1.59", "O -0.95 0.96 -0.29", "O 0.95 -0.95 -0.29", "O -1.43 -1.43 -1.71", "O 1.43 1.43 -1.71", "O 0.94 -0.94 3.16", "O -0.94 0.94 3.16", "O 1.46 1.46 1.47", "O -1.46 -1.46 1.47", "O 0.90 -0.90 -3.25", "O -0.90 0.91 -3.25"]}], "search": {"charges_tried": [-3, -2, -1, 0, 1, 2], "r2SCAN_relaxations_in_the_small_cell": 340, "r2SCAN_relaxations_in_the_main_cell": 32, "HSE06_relaxations": 22}, "host_crystal": {"lattice": "relaxed in r²SCAN", "primitive_cell_Å": ["0.0000 0.0000 3.2003", "4.7600 0.0000 0.0000", "0.0000 4.7600 0.0000"], "atoms_Å": ["Sn 0.0000 0.0000 0.0000", "Sn 2.3800 2.3800 1.6002", "O 1.4560 1.4560 0.0000", "O 3.3040 3.3040 0.0000", "O 0.9240 3.8361 1.6002", "O 3.8361 0.9240 1.6002"], "static_permittivity_in_r2SCAN_xx_yy_zz": [11.9, 11.9, 9.6], "supercells": {"small": {"atoms": 72, "nearest_image_Å": 9.6}, "main": {"atoms": 120, "nearest_image_Å": 12.4, "matrix": [[-2, 2, -1], [2, -1, -2], [-2, -2, 1]], "k_point": [0.188, -0.23, 0.25]}, "large": {"atoms": 288, "nearest_image_Å": 16.5}}}, "notes_on_the_results": {"notes_with_values_in_HSE06_unless_they_name_another_method": ["Zn_Sn(+2) has a state in which atoms of the host have joined or left their sites to take the further holes, which isn't counted. It would lie under the less positive charges for a Fermi level below 1.04 eV. The state that is given lies 1.64 eV above it."]}, "run_times": ["search of many r²SCAN relaxations, four at a time, in the small cell, 10 runs (72 atoms): 433 to 2,333 s each on 16 vCPUs (AMD EPYC).", "r²SCAN relaxation, in the main cell, 35 runs: 39 to 462 s each on 8 vCPUs (AMD EPYC, Intel Xeon).", "HSE06 band edges, in the primitive cell (6 atoms): 9 s on 32 vCPUs (AMD EPYC).", "r²SCAN band edges, in the primitive cell, 2 runs (6 atoms): 8 s each on 32 vCPUs (AMD EPYC).", "HSE06 relaxation, in the main cell, 23 runs: 6 to 28 s each on one H100.", "r²SCAN relaxation, in the large cell, 5 runs: 4 to 11 s each on one H100.", "PBE0 relaxation, in the main cell, 5 runs: 5 to 12 s each on one H100.", "PBE0 band edges, in the primitive cell (6 atoms): 8 s on 32 vCPUs (AMD EPYC)."]}